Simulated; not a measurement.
{"formula": "ZnMn3O10", "space_group": "P1", "property": "piezoelectric response", "method": {"name": "r²SCAN+U+rVV10 (U = 1.7 eV on Mn), from the Berry phases and stresses of strained cells, the Born charges and the vibrations at Γ, at 0 K, with those charges from Berry phases, and with the electronic permittivity in HSE06, in its magnetic order", "program": "dft", "known_error": "In our tests of r²SCAN on three crystals like wurtzite, d₃₃ was 2 to 20% from the measured one, and a soft crystal's coefficients, or those whose electrons' and atoms' parts largely cancel, can be much further off; none of those tests was on a magnet."}, "notes": ["Perturbation theory here doesn't take r²SCAN with spin, so the electronic permittivity, on which k² and g rest in part, is HSE06's. In our tests HSE06's electronic permittivity was 5% below the measured one in MnO, and 7 to 25% below PBEsol+U's in four oxides.", "The coefficients are the independent ones of one domain, in Voigt's notation, with x along a and y in the plane of a and b. e is for a held strain, and d for a free crystal. Both change sign in the inverted crystal.", "The remaining notes are on the crystal's structure and ground state.", "In our tests on oxides, the gap in r²SCAN with a U missed measured ones by 0.5 eV on average, and was about as often too wide as too narrow.", "r²SCAN+U+rVV10 can choose the wrong magnetic order, or give one to a crystal that really has none."], "caution": "Some of these results are doubtful; see the notes after them.", "values": {"largest_longitudinal_e_C_per_m2": null, "largest_longitudinal_d_pC_per_N": null, "largest_shear_d_pC_per_N": null, "size_of_hydrostatic_d_pC_per_N": null, "largest_longitudinal_g_mV_m_per_N": null, "largest_thickness_coupling_k2_percent": null, "largest_shear_thickness_coupling_k2_percent": null, "largest_clamped_film_e31f_C_per_m2": null, "largest_harvesting_figure_GPa": null, "e_C_per_m2": null, "d_pC_per_N": null}, "structure": {"cell": {"a": 7.564, "b": 7.569, "c": 7.898, "alpha": 66.35, "beta": 84.08, "gamma": 60.12}, "sites": [["Zn", "1a", 0, 0, 0], ["Zn", "1a", 0.0613, 0.7895, 0.432], ["Mn", "1a", 0.1736, 0.1791, 0.2162], ["Mn", "1a", 0.3163, 0.4668, 0.2145], ["Mn", "1a", 0.4589, 0.7516, 0.2154], ["Mn", "1a", 0.6029, 0.0371, 0.2156], ["Mn", "1a", 0.7452, 0.3234, 0.2141], ["Mn", "1a", 0.8884, 0.61, 0.2141], ["O", "1a", 0.0618, 0.3973, 0.716], ["O", "1a", 0.0653, 0.7035, 0.0684], ["O", "1a", 0.1444, 0.3565, 0.3483], ["O", "1a", 0.2201, 0.016, 0.0725], ["O", "1a", 0.2604, 0.6656, 0.7101], ["O", "1a", 0.3124, 0.6143, 0.3594], ["O", "1a", 0.3466, 0.2904, 0.0842], ["O", "1a", 0.427, 0.9247, 0.3499], ["O", "1a", 0.4452, 0.5632, 0.7214], ["O", "1a", 0.4866, 0.5822, 0.0806], ["O", "1a", 0.5742, 0.2089, 0.348], ["O", "1a", 0.6346, 0.8639, 0.0817], ["O", "1a", 0.7157, 0.4976, 0.3459], ["O", "1a", 0.7481, 0.175, 0.0695], ["O", "1a", 0.7816, 0.051, 0.7244], ["O", "1a", 0.8129, 0.8878, 0.7058], ["O", "1a", 0.8429, 0.7713, 0.3596], ["O", "1a", 0.9176, 0.4333, 0.0807], ["O", "1a", 0.9707, 0.3049, 0.7151], ["O", "1a", 0.996, 0.0871, 0.3607]], "relaxed_in": "r²SCAN+U+rVV10 (U = 1.7 eV on Mn)", "starting_structure": "a calculated one from the Alexandria database"}, "ground_state": {"method": "r²SCAN+U+rVV10", "program": "dft", "energy_above_hull_meV_per_atom": 77, "magnetic_order": "ferromagnetic"}, "notes_on_the_results": {"notes": ["The numbers that follow are only as calculated, and are too unsure to count as results. A small error in the forces would change the coefficients e by more than a quarter, mostly through the vibration at 29 cm⁻¹. That vibration's kinetic energy is 93% O.", "Piezoelectric stress coefficients, with x along a and y in the plane of a and b: e₁₁ = 0.02, e₁₂ = 0.01, e₁₃ = 0.04, e₁₄ = −0.01, e₁₅ = 0.00, e₁₆ = 0.02, e₂₁ = 0.05, e₂₂ = −0.01, e₂₃ = 0.06, e₂₄ = −0.03, e₂₅ = 0.02, e₂₆ = 0.04, e₃₁ = 0.00, e₃₂ = −0.05, e₃₃ = −0.05, e₃₄ = −0.01, e₃₅ = 0.09 and e₃₆ = 0.00 C/m².", "Elastic constants, with the atoms free and no field: C₁₁ = 215, C₁₂ = 50.5, C₁₃ = 4.3, C₂₂ = 217, C₂₃ = 6.3, C₃₃ = 24.2, C₄₄ = 5.4, C₅₅ = 3.3 and C₆₆ = 83.5 GPa, among others.", "The longitudinal e is largest in size along (x, y, z) = (−0.50, −0.35, 0.79), at −0.13 C/m². Of that, +0.01 comes from the electrons with the atoms held, and −0.14 from the atoms' shifts, to which the vibration at 29 cm⁻¹ (93% O, by kinetic energy) gives −0.09.", "The coupling k² of a plate's longitudinal thickness vibration is too unsure to count as a result, since a strain or a vibration is so soft that a small error in its stiffness would change it by more than a quarter. A shear thickness vibration's k² is too unsure to count as a result, since a small error in the forces would change it by more than a quarter.", "In a film that its substrate holds in the plane, the transverse coefficient e₃₁,f, which is the charge on its faces for a stretch in the plane, is up to 0.39 C/m² in size, with the film's normal along (x, y, z) = (−0.11, 0.05, 0.99). With that normal, e₃₁,f is +0.39 C/m² for a stretch along (x, y, z) = (0.98, −0.14, 0.12), against +0.04 for one across that. Of the +0.39, +0.01 comes from the electrons with the atoms held, and +0.38 from the atoms' shifts, to which the vibration at 74 cm⁻¹ (75% O and 23% Zn, by kinetic energy) gives +0.20. Its square over the permittivity is too unsure to count as a result, since a small error in the forces would change that by more than a quarter.", "The strain coefficients d are too unsure to count one by one, since together they would change by more than a quarter with C₁₁, C₂₂, … C₆₆ each 1 GPa stiffer and the vibrations stiffer by their likely error. Most of that change comes from the elastic constants. So stiffened, the largest longitudinal d would be 8.2 pC/N, a plate's largest voltage coefficient g would be 136 mV m/N and the largest shear coefficient would be 17.9 pC/N. The hydrostatic coefficient is too unsure to count as a result, since a small error in the forces would change it by more than a quarter.", "Those oversensitive figures came out as follows: the longitudinal k² 1.1%, the shear k² 5.3%, e₃₁,f²/ε 3.0 GPa, the largest longitudinal d 14.3 pC/N, a plate's largest g 228.2 mV m/N, the largest shear coefficient 29.5 pC/N and the hydrostatic coefficient 4.8 pC/N.", "The lowest vibration at Γ, at 29 cm⁻¹, is too near zero to tell whether the crystal would distort.", "A comparison in PBEsol, with a U of 3.9 eV on Mn, without dispersion forces, on the crystal relaxed again, gave no result. With the atoms free, the lowest eigenvalue of the elastic constants, which counts a shear's constant twice, is 0.1 GPa. That rests on soft vibrations, a small error in which would change it greatly, so the calculation can't tell whether the crystal is mechanically stable. That relaxation, and any run in PBEsol with phonons or Berry phases, count in this record's times, but not in its values.", "The remaining notes are on the crystal's structure and ground state.", "The crystal's relaxation moved far from the starting structure.", "The crystal's relaxation began in space group R-3 with 28 atoms in the primitive cell, and didn't keep that symmetry.", "The crystal holds O₂ or O₃ units that are hardly reduced. They gain from oxygen's fitted energy without having reacted, so it looks more stable than it is."]}, "run_times": {"this_property": ["r²SCAN+U+rVV10 finite-difference Γ-point phonons with their ground state (28 atoms, 48 k-points, spin-polarised): 52 min on 16 vCPUs (AMD EPYC).", "r²SCAN+U+rVV10 single point with Berry-phase polarisation, 182 runs (28 atoms, 4×4×4 k-mesh, spin-polarised): 26 to 60 s each on 16 vCPUs (AMD EPYC), summing to 2.0 h.", "HSE06 single point (28 atoms, 3×3×3 k-mesh, spin-polarised): 2.1 min on 16 vCPUs (AMD EPYC).", "HSE06 DFPT permittivity and Born charges with their ground state (28 atoms, 3×3×3 k-mesh, further k-points of its own for the field's response, spin-polarised): 13 min on 32 vCPUs (AMD EPYC).", "PBEsol+U single point, 2 runs (28 atoms, spin-polarised): 15 s (3×3×3 k-mesh) and 89 s (144 k-points) on 16 vCPUs (AMD EPYC).", "PBEsol+U relaxation, 3 runs (28 atoms, spin-polarised): from 31 s (48 k-points, 2 steps) to 2.3 min (3×3×3 k-mesh, 20 steps) on 16 vCPUs (AMD EPYC), summing to 4.0 min.", "PBEsol+U single point with band energies, 3 runs (28 atoms, 100 k-points, spin-polarised): from 61 s (bands at 15 k-points) to 2.2 min (bands at 98 k-points) on 16 vCPUs (AMD EPYC), summing to 5.3 min.", "PBEsol+U DFPT Γ-point phonons, permittivity and Born charges with their ground state (28 atoms, 60 k-points, further k-points of its own for the field's response, spin-polarised): 19 min on 16 vCPUs (AMD EPYC).", "PBEsol+U DFPT Γ-point phonons with their ground state (28 atoms, 280 k-points, spin-polarised): 77 min on 16 vCPUs (AMD EPYC).", "PBEsol+U single point with Berry-phase polarisation, 13 runs (28 atoms, 100 k-points, spin-polarised): 54 to 79 s each on 16 vCPUs (AMD EPYC), summing to 14 min.", "Together these used 86 vCPU-hours."]}}